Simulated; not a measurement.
{"formula": "Ca2PtGa12", "space_group": "P4/mmm", "property": "Bader charges", "method": {"name": "r²SCAN, with Bader's analysis of the density", "program": "our DFT code", "known_error": "In our tests on over 100 crystals, our DFT code's and VASP's mean charges of an element differed by 0.01 e in the median, and by about 0.3 e at most, in perchlorates, where our DFT code's match a calculation with all the electrons."}, "notes": ["Sites are numbered by element in the order of the structure's list, and are given only where an element's atoms differ by 0.05 e or more.", "A Bader charge is not an oxidation state: in a salt it's usually smaller, and in an alloy it also counts how the atoms share the space.", "Our own script averages the atoms' charges, and gives any maximum of the density on a bond between two like atoms of a non-metal or metalloid to those atoms.", "Electrons between the atoms, as in an electride, count as an atom's unless the density has a maximum there.", "The values leave out spin–orbit coupling."], "values": {"mean_charges_e": {"Ca": 1.39, "Pt": -1.41, "Ga": -0.11}, "charges_of_unlike_sites_e": {"Ga1": -0.6, "Ga2": -0.47, "Ga3": 0.27, "Ga4": -0.07}, "mean_basin_volumes_Å3": {"Ca": 14.6, "Pt": 23.5, "Ga": 19.7}}, "structure": {"cell": {"a": 4.257, "c": 15.958}, "sites": [["Ca", "2g", 0, 0, 0.2496], ["Pt", "1a", 0, 0, 0], ["Ga", "2h", 0.5, 0.5, 0.183], ["Ga", "2h", 0.5, 0.5, 0.3357], ["Ga", "4i", 0, 0.5, 0.0897], ["Ga", "4i", 0, 0.5, 0.4229]], "relaxed_in": "r²SCAN", "starting_structure": "a calculated one from the Alexandria database"}, "ground_state": {"method": "r²SCAN", "program": "our DFT code", "energy_above_hull_meV_per_atom": 4, "magnetic_order": "none"}, "notes_on_the_results": {"notes": ["The remaining notes are on the crystal's structure and ground state.", "The crystal's relaxation began in space group P4/nbm with 30 atoms in the primitive cell, and ended within 0.03 Å of the higher symmetry of space group P4/mmm."]}, "run_times": {"this_property": ["Our DFT code, r²SCAN single point with Bader charges (15 atoms, 288 k-points): 57 s on 4 vCPUs (Intel Xeon)."]}}